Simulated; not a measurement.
{"formula": "LiScF4", "space_group": "I4_1/a", "property": "relaxed structure and formation energy", "method": {"name": "r²SCAN", "program": "dft", "known_error": "On oxides and halides in our tests, it missed measured formation enthalpies by 0.07 eV per atom and volumes by 1% on average. Its competing phases and elements may have used any of our builds. Put on one zero, their energies agreed within 0.13 meV per atom in nine of ten, but about one magnetic run in fifty ended in another state."}, "notes": ["A learned potential took the relaxation's first steps, and DFT finished it. No distortion of lower symmetry was looked for, except any that an order of spins or orbitals brings, so the crystal may be unstable against one.", "The hull is built from a list of measured and predicted phases of these elements, in the same method. Most of those were relaxed by a learned potential and then loosely by DFT, which in a few left the potential's cell as it was.", "In our tests the cohesive energies of 22 transition metals missed by 0.4 eV per atom on average, and a compound carries its elements' errors in proportion.", "The measured crystal that matches it was made under high pressure, and may be only metastable at normal pressure.", "The formation energy is relative to bcc Li, hcp Sc (ferromagnetic in r²SCAN, unlike the real metal; the moments lower that metal by about 40 meV per Sc atom) and F₂ molecules.", "The gap of a halide in r²SCAN is typically 25 to 35% too narrow, by our tests."], "values": {"formation_energy_eV_per_atom": -3.904, "energy_above_hull_meV_per_atom": 0, "cohesive_energy_eV_per_atom": 5.42, "band_gap_eV": 7.0, "gap_is_direct": false, "least_direct_gap_eV": 7.01, "density_g_per_cm3": 3.42, "volume_Å3_per_atom": 10.35, "magnetic_order": "none", "dimensions_of_bonding": 3, "is_polar": false, "nearest_neighbours_Å": {"Li–F": 1.86, "Sc–F": 2.09}, "neighbours": {"Li": "4 F at 1.86 Å [LiF₄, with angles of 101 and 129°]", "Sc": "8 F (4 at 2.09 and 4 at 2.19 Å) [ScF₈ triangular dodecahedron]", "F": "1 Li at 1.86 Å and 2 Sc at 2.09 and 2.19 Å"}, "shortest_distances_of_other_pairs_Å": {"Li–Sc": 3.51, "Li–Li": 3.53, "Sc–Sc": 3.53}, "lowest_mixture_of_other_formulas": [{"formula": "ScF3", "space_group": "Pm-3m", "share_of_atoms": 0.667, "formation_energy_eV_per_atom": -4.256, "structure_is_from": "the Materials Project"}, {"formula": "LiF", "space_group": "Fm-3m", "share_of_atoms": 0.333, "formation_energy_eV_per_atom": -3.171, "structure_is_from": "the Materials Project"}], "energy_above_that_mixture_meV_per_atom": -9}, "structure": {"origin_choice": 2, "cell": {"a": 4.971, "c": 10.05}, "sites": [["Li", "4a", 0, 0.25, 0.125], ["Sc", "4b", 0, 0.25, 0.625], ["F", "16f", 0.1761, 0.0379, 0.7949]], "relaxed_in": "r²SCAN", "before_relaxation": {"source": "a measured one from the Crystallography Open Database", "space_group": "I4_1/a", "origin_choice": 2, "cell": {"a": 4.981, "c": 10.075}, "sites": [["Li", "4a", 0, 0.25, 0.125], ["Sc", "4b", 0, 0.25, 0.625], ["F", "16f", 0.174, 0.0394, 0.793]]}}, "measured": ["Measured at an unlisted temperature: a = 4.981 Å and c = 10.075 Å (Tyagi et al., Journal of Solid State Chemistry 178, 2620, 2005; COD 1535796). That crystal was made under high pressure. The relaxed volume is 0.7% smaller. In the measured cell, the relaxed fractional coordinates put every atom within 0.03 Å of its measured place."], "notes_on_the_results": {"notes": ["Through its 4 F, Li shares corners with 8 Sc. Through its 8 F, Sc shares edges with 4 Sc, and corners with 8 Li.", "Learned potentials relaxed some other structures of this formula and put them higher, and DFT didn't calculate them. The nearest is in space group C2/m, and is estimated to lie about 110 meV per atom higher.", "The relaxed crystal is itself among the listed phases, one from the Materials Project, and the Materials Project or the COD lists a sample in its space group.", "No moments survive from a start with parallel spins.", "The band gap is indirect, from Γ to a point near k = (0.33, 0, 1). The least direct gap lies at a point near k = (0.26, 0.1, 1). Here k is in the reciprocal axes of the conventional cell."]}, "run_times": {"relaxation_and_ground_state": ["The learned potential PET-MAD, first guess at the structure, which DFT may not use (12 atoms): 18 s on 4 vCPUs (Intel Xeon).", "r²SCAN single point, 2 runs (12 atoms): 8 s (75 k-points, spin-polarised) and 10 s (432 k-points) on 4 vCPUs (AMD EPYC).", "r²SCAN relaxation (12 atoms, 75 k-points, 6 steps): 8 s on 4 vCPUs (AMD EPYC).", "r²SCAN single point with band energies, 3 runs (12 atoms, 75 k-points): from 4 s (bands at 15 k-points) to 9 s (bands at 81 k-points) on 4 vCPUs (AMD EPYC), summing to 20 s.", "Together these used 4.3 vCPU-minutes."]}}